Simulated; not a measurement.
{"formula": "CaRuF5", "space_group": "C2/c", "property": "relaxed structure and formation energy", "method": {"name": "r²SCAN", "program": "dft", "known_error": "On oxides and halides in our tests, it missed measured formation enthalpies by 0.07 eV per atom and volumes by 1% on average. Its competing phases and elements may have used any of our builds. Put on one zero, their energies agreed within 0.13 meV per atom in nine of ten, but about one magnetic run in fifty ended in another state."}, "notes": ["The hull is built from a list of measured and predicted phases of these elements, in the same method. Most of those were relaxed by a learned potential and then loosely by DFT, which in a few left the potential's cell as it was.", "In our tests the cohesive energies of 22 transition metals missed by 0.4 eV per atom on average, and a compound carries its elements' errors in proportion.", "A label such as F1 counts that element's sites, in the structure's order.", "The formation energy is relative to fcc Ca, hcp Ru and F₂ molecules.", "Its gap is called direct or indirect in the zone of the magnetic cell, which is twice as large as the crystal's primitive cell and folds its bands.", "The calculation leaves out spin–orbit coupling, which is strong on Ru, and can change or remove the moments, and with them the order and any gap.", "r²SCAN can choose the wrong magnetic order, or give one to a crystal that really has none."], "caution": "Some of these results are doubtful; see the notes after them.", "structure": {"cell": {"a": 9.15, "b": 6.576, "c": 7.714, "beta": 114.95}, "sites": [["Ca", "4e", 0, 0.4579, 0.25], ["Ru", "4a", 0, 0, 0], ["F", "4e", 0, 0.1017, 0.25], ["F", "8f", 0.0106, 0.2995, 0.9697], ["F", "8f", 0.2351, 0.0201, 0.6216]], "relaxed_in": "r²SCAN", "before_relaxation": {"source": "a calculated one from the Open Quantum Materials Database", "space_group": "C2/c", "cell": {"a": 8.358, "b": 6.223, "c": 7.475, "beta": 111.69}, "sites": [["Ca", "4e", 0, 0.4726, 0.25], ["Ru", "4a", 0, 0, 0], ["F", "4e", 0, 0.1033, 0.25], ["F", "8f", 0.0774, 0.3058, 0.9952], ["F", "8f", 0.2282, 0.1199, 0.6386]]}}, "values": {"formation_energy_eV_per_atom": -2.859, "energy_above_hull_meV_per_atom": 35, "cohesive_energy_eV_per_atom": 4.68, "band_gap_eV": 0.81, "gap_is_direct": true, "least_direct_gap_eV": 0.81, "density_g_per_cm3": 3.73, "volume_Å3_per_atom": 15.03, "magnetic_order": "antiferromagnetic", "kind_of_order_is_decided_in_this_method": true, "net_moment_μB_per_formula_unit": 0.0, "dimensions_of_bonding": 3, "is_polar": false, "nearest_neighbours_Å": {"Ru–F": 1.96, "Ca–F": 2.2}, "neighbours": {"Ca": "7 F at 2.20 to 2.44 Å [distorted CaF₇ pentagonal bipyramid]", "Ru": "6 F (2 at 1.96, 2 at 1.99 and 2 at 2.04 Å) [RuF₆ octahedron, angles 79 to 101°]", "F1": "2 Ru at 2.04 Å (142° apart) and 1 Ca at 2.34 Å", "F2": "1 Ru at 1.99 Å and 2 Ca at 2.30 and 2.44 Å", "F3": "1 Ru at 1.96 Å and 1 Ca at 2.20 Å"}, "shortest_distances_of_other_pairs_Å": {"Ca–Ru": 3.58, "Ru–Ru": 3.86, "Ca–Ca": 3.9}, "lowest_mixture_of_other_formulas": [{"formula": "CaRuF6", "space_group": "R-3", "share_of_atoms": 0.571, "formation_energy_eV_per_atom": -2.841, "structure_is_by_analogy": true}, {"formula": "Ca2RuF8", "space_group": "C2/m", "share_of_atoms": 0.393, "formation_energy_eV_per_atom": -3.232, "structure_is_by_analogy": true}, {"formula": "Ru", "share_of_atoms": 0.036}], "energy_above_that_mixture_meV_per_atom": 35}, "notes_on_the_results": {"notes": ["DFT reaches this structure both by itself and after a learned potential has taken the relaxation's first steps. No distortion of lower symmetry was looked for, except any that an order of spins or orbitals brings, so the crystal may be unstable against one.", "The crystal's relaxation moved far from the starting structure.", "Through its 7 F, Ca shares edges with 2 Ca and 2 Ru, and corners with 4 Ru. Through its 6 F, Ru shares edges with 2 Ca, and corners with 4 Ca and 2 Ru (Ru–F–Ru 142°).", "Another structure of this formula, one built by analogy with a form of CaFeF₅, in space group P2_1/c, lies 4 meV per atom above the crystal, which counts as a tie, and its volume is about 3% smaller.", "Without a U, the gap in r²SCAN of a compound with moments on an open d shell can be several times too narrow."]}, "run_times": {"relaxation_and_ground_state": ["The learned potential PET-MAD, first guess at the structure, which DFT may not use (14 atoms): 13 s on 4 vCPUs (Intel Xeon).", "r²SCAN single point, 3 runs (14 atoms): from 14 s (63 k-points, spin-polarised) to 18 s (48 k-points, spin-polarised) on 4 vCPUs (AMD EPYC), summing to 47 s.", "r²SCAN single point, 23 runs (spin-polarised): from 5 s (14 atoms, 96 k-points, light settings) to 24 s (28 atoms, 72 k-points, light settings) on 16 vCPUs (AMD EPYC), summing to 5.2 min.", "r²SCAN relaxation, 3 runs (14 atoms, spin-polarised): from 9 s (48 k-points, 2 steps) to 20 s (100 k-points, 6 steps) on 16 vCPUs (AMD EPYC), summing to 42 s.", "r²SCAN single point with band energies, 2 runs (28 atoms, 96 k-points, spin-polarised): 33 s (bands at 32 k-points) and 43 s (bands at 125 k-points) on 16 vCPUs (AMD EPYC).", "Together these used 2.0 vCPU-hours."]}}